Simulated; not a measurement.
{"title": "CH₂CH(CH₃)₂* → H* + CH₂C(CH₃)₂(g), at the two atoms of one dimer (Ge–CH₂CH(CH₃)₂ and Ge–H) on otherwise H-covered Si(001)-2×1, with its top layer of Ge", "sort": "β-hydride elimination", "process": "epitaxy on Si from the vapour, or its doping, pretreatment or contamination", "equation": "CH₂CH(CH₃)₂* → H* + CH₂C(CH₃)₂(g)", "surface": "H-covered Si(001)-2×1, with its top layer of Ge: rows of dimers, eight to a cell. Each dangling bond bears H, except at the reacting site. The site is the two atoms of one dimer (Ge and Ge), of which the first bears CH₂CH(CH₃)₂ and the second H. In the equation, * marks a group on the surface.", "series": [{"series": "β-hydride elimination, as the reaction changes (crystal: Si; face: (001)-2×1; cover of the other sites: H; site: the two atoms of one dimer; other atom's group: H; top layers: with its top layer of Ge)", "what_changes": "the reaction", "here": "CH₂CH(CH₃)₂* → H* + CH₂C(CH₃)₂(g), at the two atoms of one dimer (Ge–CH₂CH(CH₃)₂ and Ge–H)"}, {"series": "β-hydride elimination, as the top layers change (reaction: CH₂CH(CH₃)₂* → H* + CH₂C(CH₃)₂(g); crystal: Si; face: (001)-2×1; cover of the other sites: H; site: the two atoms of one dimer; other atom's group: H)", "what_changes": "the top layers", "here": "with its top layer of Ge, at the two atoms of one dimer (Ge–CH₂CH(CH₃)₂ and Ge–H)"}, {"series": "β-hydride elimination, as the cover of the other sites changes (reaction: CH₂CH(CH₃)₂* → H* + CH₂C(CH₃)₂(g); crystal: Si; face: (001)-2×1; other atom's group: H; top layers: with its top layer of Ge; at the two atoms of one dimer (Ge–CH₂CH(CH₃)₂ and Ge–H))", "what_changes": "the cover of the other sites", "here": "H"}], "method": {"slab": "The slab has 7 atomic layers, and was built at the bulk's r²SCAN+rVV10 lattice constants. Its lowest two layers are held, as is the underside's ending of H. The top's reconstruction and cover were chosen, and weren't tested against others. For this record DFT relaxed all but the 64 held atoms of the slab's 172 (Ge₁₆Si₉₆C₄H₅₆), in a periodic cell of 15.37 by 15.37 Å at 90° (2.36 nm²) that is 27.5 Å high. Any DFT that went into making the slab beforehand, as for its lattice constants, was done in our DFT code, another plane-wave PAW code.", "dft": "Plane-wave PAW DFT in VASP 6.6.1, with a cutoff of 500 eV, the single k-point (0.25, 0.25), Gaussian smearing of 0.02 eV and a dipole correction. Each gas is one molecule in a box, at the same cutoff. The PAW datasets are VASP's C_GW_new, Ge_d, H_GW and Si, whose projectors are applied in real space on slabs. Structures were converged on r²SCAN+rVV10's own forces, to 0.03 eV/Å unless a doubt says otherwise, by our optimiser, in which a learned potential only chooses the next point. Each energy is then a single point from a fresh start, with its total moment held at a whole number. Where a closed shell on a slab had orbitals that polarise easily, or a narrow gap, a start with opposed moments was tried too, and a triplet if that won, if the gap was narrow or, in r²SCAN+rVV10, if one atom had filled and empty levels close together. A molecule with a small gap was tried at other total moments. Other methods began from r²SCAN+rVV10's moments, and on a slab kept an open shell's total. The lowest state is given, and that search can miss a lower one. The values in HSE06-D3(BJ), rev-vdW-DF2 and RPBE are such single points on r²SCAN+rVV10's structures, and not those methods' own minima or saddles. RPBE has no dispersion term, so can put a state that dispersion binds, as it does a large adsorbed molecule, far too high. Short launches in RPBE start each run, seed its spins, and print the charges of r²SCAN+rVV10's orbitals, which they then hold still. Their energies and forces, of which VASP can warn, aren't used.", "search": "Paths were searched with the potential PET-MAD (PET-MAD-S 1.6, learned from r²SCAN without spin), with D3(BJ) added. From 1 choice of reacting atoms it relaxed 107 poses with the bonds half made, tried to climb from 16 of them to saddles, and drove the bonds from 10 other starts, and found 5 paths, repeats included. One of the lowest paths was then tried in DFT. A path, or another reaction altogether, may exist.", "zero_point_terms": "They are harmonic, from the vibrations of 18 atoms at and around the reacting bonds, with all the others held. Each is for r²SCAN+rVV10's own states, and needn't suit a method whose value is between others. DFT's are from central differences of 0.03 Å, which soften the turning of an X–H, so that a free H₂'s or HF's reads up to about 200i cm⁻¹. "}, "known_errors": ["Too few measurements were found to check this sort of step. Against 2 barriers to ethylene's leaving from ethyl groups on Si(001), with and without Ge, with zero-point terms added and the lowest of our mechanisms for each, r²SCAN+rVV10 was off by 0.06 eV on average (3% of their mean size), and too high in 1. On the same structures the error was 0.17 eV (9%) in HSE06-D3(BJ), 0.16 eV (8%) in rev-vdW-DF2, 0.59 eV (31%) in RPBE. Both references rest on desorption peaks with an assumed prefactor, and are uncertain by about 15%. These checks, and any counts of repeated searches, are from calculations in our DFT code, another code. On our DFT code's structures for 81 cases, VASP's barriers and energies differed from that code's by a mean 0.016 eV in r²SCAN+rVV10 (1.4% of their mean size), by 0.009 eV or less in HSE06-D3(BJ) and RPBE (under 1%), and by 0.031 eV in rev-vdW-DF2 (3%). In the 38 quickest of 64 cases that were repeated whole, r²SCAN+rVV10's values differed by a median 0.013 eV (1%). But three of those searches ended with another path or site, and had values up to fourfold, or 1.5 eV, apart.", "In 94 random steps of this kind, a second search with two to four times the tries found a path more than 0.1 eV lower, or one with no barrier, in 6, where barriers averaged 1.0 eV. Six slower ones hadn't ended, and neither search can find a mechanism that wasn't among its routes.", "In our DFT code, a finer k-mesh moved barriers and reaction energies by under 0.01 eV on average (under 1%), and by 0.17 eV at most.", "Energies are electronic ones, extrapolated to no smearing, with no zero-point, thermal or entropy terms and no spin–orbit coupling. They hold for this slab and coverage, and the slab's size wasn't varied for this case."], "reacting_bonds": {"where_the_product's_search_began": "the group's β H atom goes to the Ge atom that bore the alkyl", "bonds_to_form": ["H170–Ge11"], "bonds_to_break": ["C161–H170", "Ge11–C160"], "bonds_free_to_break_or_stay": ["Ge11–C161"]}, "outcome": "No path for this step was found, so the barrier is unknown. One search ended thus: “The search hadn't ended after 174 DFT calculations.” The product is the lowest that a separate search with the potential found, relaxed by DFT.", "values": [{"quantity": "barrier", "definition": "No path was found.", "eV": null}, {"quantity": "reaction energy", "definition": "The energy of the products apart less that of the surface before the step. It's negative where the step releases energy.", "eV": {"r²SCAN+rVV10": 1.37, "HSE06-D3(BJ)": 1.48, "rev-vdW-DF2": 1.26, "RPBE": 0.46}, "agreement": "The slab's 3 methods with dispersion agree on the sign, and span 0.22 eV, or 16% of r²SCAN+rVV10's value. RPBE, without dispersion, has the same sign as r²SCAN+rVV10.", "zero_point_term_to_add_eV": {"r²SCAN+rVV10": -0.18}}], "notes": ["HSE06-D3(BJ)'s exact exchange is on VASP's coarser grid (PRECFOCK = Fast). "], "states": {"about": "All of these are r²SCAN+rVV10's, unless a key names another method. An atom's number is its place in the cell, and a bonded neighbour is any atom within about 1.3 times the sum of the covalent radii, which at a saddle can be a mere contact. Energies count from the surface before the step, with any arriving gas far away. Stiff vibrations are the harmonic ones above 1300 cm⁻¹, of the atoms around the reacting bonds alone. A slab's gap and edges are those of the whole thin slab at its k-points, surface states and underside included, so they aren't the material's own. Those points omit Γ, so they can overstate even the slab's gap, and serve only to compare states. Where a molecule has no bound empty level, its LUMO is a state of its box. The dipole is the whole cell's, and is positive where its positive end is on top. Bader's charges are left out where their basins were doubtful, and on a slab with covalent bonds between like atoms, where their signs can mislead. Hirshfeld's are on another scale, and are usually several times smaller. ", "in_order": [{"state": "the surface before the step", "is": "a minimum", "energy_eV": 0.0, "lengths_Å": {"H170–Ge11": 3.03, "C161–H170": 1.1, "Ge11–C160": 1.98, "Ge11–C161": 2.99}, "bonded_neighbours_Å": {"Ge11": "C160 1.98, Si27 2.39, Si23 2.39, Ge12 2.49", "C160": "H172 1.10, H171 1.10, C161 1.53, Ge11 1.98", "C161": "H170 1.10, C166 1.52, C160 1.53, C162 1.53", "H170": "C161 1.10"}, "hirshfeld_charges_e": {"Ge11": 0.11, "C160": -0.13, "C161": -0.02, "H170": 0.02}, "gap_eV": {"r²SCAN+rVV10": 2.01, "HSE06-D3(BJ)": 2.45}, "band_edges_from_the_vacuum_eV": {"r²SCAN+rVV10": {"highest_filled": -5.18, "lowest_empty": -3.18}, "HSE06-D3(BJ)": {"highest_filled": -5.41, "lowest_empty": -2.96}}, "dipole_e_Å": 0.4}, {"state": "the surface after the step", "is": "a minimum", "lengths_Å": {"H170–Ge11": 1.54}, "stiff_vibrations_per_cm": [2063, 2068], "bonded_neighbours_Å": {"Ge11": "H170 1.54, Si23 2.38, Si27 2.38, Ge12 2.49", "H170": "Ge11 1.54"}, "hirshfeld_charges_e": {"Ge11": 0.06, "H170": -0.06}, "gap_eV": {"r²SCAN+rVV10": 2.01, "HSE06-D3(BJ)": 2.45}, "band_edges_from_the_vacuum_eV": {"r²SCAN+rVV10": {"highest_filled": -5.3, "lowest_empty": -3.29}, "HSE06-D3(BJ)": {"highest_filled": -5.52, "lowest_empty": -3.07}}, "dipole_e_Å": 0.24}, {"state": "the leaving gas", "is": "a molecule of C₄H₈", "bonded_neighbours_Å": {"C160": "H172 1.08, H171 1.09, C161 1.33", "C161": "C160 1.33, C162 1.50, C166 1.50"}, "hirshfeld_charges_e": {"C160": -0.12, "C161": 0.02}, "homo_lumo_gap_eV": {"r²SCAN+rVV10": 5.78, "HSE06-D3(BJ)": 6.18}}]}, "structures": {"about": "Positions in Å of the reacting groups and the atoms that hold them, with the vacuum along +z. The slab is periodic in its plane, so two bonded atoms may be printed a cell apart. The minima and saddles are r²SCAN+rVV10's.", "the surface before the step": "Ge11 8.39 7.69 15.07; Ge12 10.88 7.69 15.00; Si23 7.79 5.79 13.77; Si27 7.79 9.61 13.79; C160 7.89 7.52 16.98; C161 6.40 7.65 17.30; C162 6.10 7.08 18.68; H163 5.03 7.15 18.91; H164 6.40 6.03 18.76; H165 6.64 7.64 19.45; C166 5.94 9.10 17.20; H167 4.88 9.20 17.48; H168 6.53 9.73 17.88; H169 6.05 9.50 16.19; H170 5.83 7.05 16.56; H171 8.26 6.53 17.26; H172 8.47 8.26 17.54", "the surface after the step": "Ge11 8.36 7.69 15.04; Ge12 10.85 7.69 15.04; Si23 7.78 5.77 13.76; Si27 7.78 9.61 13.76; H170 7.79 7.69 16.46"}, "run_times": ["relaxations with the learned potential PET-MAD and D3(BJ) (172 atoms): 118 s on 8 vCPUs (AMD EPYC).", "search for the step's paths with the learned potential PET-MAD and D3(BJ) (172 atoms): 3,380 s on 16 vCPUs (AMD EPYC).", "r²SCAN+rVV10 relaxation in VASP, with the learned potential PET-MAD choosing the steps, 2 runs (160 to 172 atoms): 1,631 to 2,163 s each on 32 vCPUs (AMD EPYC).", "r²SCAN+rVV10 single point in VASP, after a rough start in RPBE, 2 runs (160 to 172 atoms): 582 to 583 s each on 32 vCPUs (AMD EPYC).", "r²SCAN+rVV10 search for saddles and their ends in VASP, with the learned potential PET-MAD choosing the steps (172 atoms): 86,779 s on 32 vCPUs (AMD EPYC).", "search for the lowest product with the learned potential PET-MAD and D3(BJ) (172 atoms): 332 s on 16 vCPUs (AMD EPYC).", "r²SCAN+rVV10 relaxation of a molecule in VASP, with the learned potential PET-MAD choosing the steps (12 atoms): 168 s on 8 vCPUs (AMD EPYC).", "r²SCAN+rVV10 single point of a molecule in VASP, after a rough start in RPBE (12 atoms): 269 s on 8 vCPUs (AMD EPYC).", "rev-vdW-DF2 single point of a molecule in VASP, after a rough start in RPBE (12 atoms): 78 s on 8 vCPUs (AMD EPYC).", "RPBE single point of a molecule in VASP, after a rough start in RPBE (12 atoms): 41 s on 8 vCPUs (AMD EPYC).", "HSE06-D3(BJ) single point of a molecule in VASP, after a rough start in RPBE (12 atoms): 53 s on 8 vCPUs (AMD EPYC).", "rev-vdW-DF2 single point in VASP, after a rough start in RPBE, 2 runs (160 to 172 atoms): 714 to 1,201 s each on 16 vCPUs (Intel Xeon).", "RPBE single point in VASP, after a rough start in RPBE, 2 runs (160 to 172 atoms): 441 to 521 s each on 16 vCPUs (AMD EPYC, Intel Xeon).", "HSE06-D3(BJ) single point in VASP, after a rough start in RPBE, 2 runs (160 to 172 atoms): 2,182 to 4,830 s each on 32 vCPUs (AMD EPYC).", "r²SCAN+rVV10 force constants by finite differences in VASP, 2 runs (160 to 172 atoms): 8,076 to 22,535 s each on 32 vCPUs (AMD EPYC).", "r²SCAN+rVV10 force constants by finite differences in VASP (12 atoms): 2,405 s on 8 vCPUs (AMD EPYC)."]}